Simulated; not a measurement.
{"formula": "C14H18Cl2N2O2Pd", "space_group": "P2_1/c", "property": "orbital make-up of the electronic states", "method": {"name": "r²SCAN+rVV10, with Löwdin's projections of the states", "program": "our DFT code", "known_error": "In our tests on 61 crystals, our DFT code and VASP agreed within 0.05 eV on a centre and 1 point on a share nine times in ten, but another choice of orbitals often changes a share by 10 to 60% of itself, and typically moves a centre by 0.1 eV, or by 0.3 for an early metal's d and 0.7 for a metal's p."}, "notes": ["Our DFT code projects the states on free atoms' orbitals, made orthogonal by Löwdin's method, and our own script averages over energy, so counts and shares are approximate.", "A shell's centre is the mean energy of the middle 80% of its filled states, over all its element's atoms, and its marks are the means around their 10% and 90% points. Its count includes its share of the bonds, so a formally empty shell has one too.", "What a shell has below the lowest energy that is counted, as in the 2s bands of N, O and F, is left out, so its count can be short.", "Energies are from the valence-band top, and states are counted down to −12 eV. A shell may have gaps between its marks, so its centre is a mean and needn't be a level. Weight in a distant band can pull a mark far out, and the centre too.", "The shares of the highest filled and the lowest empty state are means over any states that are degenerate with them. Those within 0.3 eV can differ, since a flatter band nearby can outweigh that state.", "The rest of the states lies in shells that aren't named, such as most elements' outer s, or in no orbital, as between the atoms. Most metals' empty p shells aren't projected on, so their neighbours' counts and shares take in part of that weight.", "The remaining notes are on the crystal's structure and ground state.", "In a crystal of molecules, the gap in r²SCAN+rVV10 was typically 35 to 45% narrower than by G₀W₀ in our tests."], "structure": {"cell": {"a": 4.744, "b": 5.906, "c": 27.047, "beta": 94.05}, "sites": [["N", "4e", 0.1239, 0.2104, 0.9449], ["H", "4e", -0.009, 0.0256, 0.2511], ["H", "4e", 0.0159, 0.5196, 0.8164], ["H", "4e", 0.0168, 0.0946, 0.1253], ["H", "4e", 0.18, 0.1352, 0.46], ["H", "4e", 0.2173, 0.0637, 0.5713], ["H", "4e", 0.2688, 0.6448, 0.7783], ["H", "4e", 0.3027, 0.1365, 0.9336], ["H", "4e", 0.3875, 0.049, 0.1944], ["H", "4e", 0.4158, 0.6098, 0.8614], ["Pd", "2a", 0, 0, 0], ["C", "4e", 0.0883, 0.7352, 0.5949], ["C", "4e", 0.1358, 0.0036, 0.2837], ["C", "4e", 0.1393, 0.5605, 0.6292], ["C", "4e", 0.2518, 0.5698, 0.0986], ["C", "4e", 0.3467, 0.5848, 0.6674], ["C", "4e", 0.4604, 0.5441, 0.137], ["C", "4e", 0.4947, 0.2157, 0.3279], ["O", "4e", 0.3039, 0.2035, 0.2881], ["Cl", "4e", 0.3101, 0.7339, 0.9725]], "relaxed_in": "r²SCAN+rVV10", "starting_structure": "a measured one from the Crystallography Open Database"}, "values": {"filled_shells": {"N 2p": {"electrons_per_atom": 3.9, "centre_eV": -6.76, "lower_mark_eV": -9.3, "upper_mark_eV": -2.9}, "H 1s": {"electrons_per_atom": 0.6, "centre_eV": -6.25, "lower_mark_eV": -9.8, "upper_mark_eV": -3.4}, "Pd 4d": {"electrons_per_atom": 8.8, "centre_eV": -1.55, "lower_mark_eV": -4.6, "upper_mark_eV": -0.2}, "C 2p": {"electrons_per_atom": 2.8, "centre_eV": -5.38, "lower_mark_eV": -9.6, "upper_mark_eV": -1.4}, "O 2p": {"electrons_per_atom": 4.2, "centre_eV": -5.01, "lower_mark_eV": -8.5, "upper_mark_eV": -1.5}, "Cl 3p": {"electrons_per_atom": 5.5, "centre_eV": -2.27, "lower_mark_eV": -4.0, "upper_mark_eV": -0.6}}, "shares_within_0.3_eV_of_the_valence_band_top_percent": {"Pd 4d": 37, "C 2p": 30, "Cl 3p": 15, "O 2p": 8, "N 2p": 5, "H 1s": 1, "the rest": 5}, "shares_within_0.3_eV_of_the_conduction_band_bottom_percent": {"Pd 4d": 42, "Cl 3p": 21, "N 2p": 15, "C 2p": 12, "O 2p": 1, "H 1s": 1, "the rest": 8}, "shares_of_the_highest_filled_state_percent": {"Pd 4d": 54, "Cl 3p": 25, "C 2p": 9, "O 2p": 3, "N 2p": 2, "H 1s": 1, "the rest": 6}, "shares_of_the_lowest_empty_state_percent": {"Pd 4d": 42, "Cl 3p": 22, "C 2p": 13, "N 2p": 12, "O 2p": 2, "the rest": 8}}, "ground_state": {"method": "r²SCAN+rVV10", "program": "our DFT code", "energy_above_hull_meV_per_atom": 201, "magnetic_order": "none"}, "run_times": {"this_property": ["Our DFT code, r²SCAN+rVV10 single point with density of states (78 atoms, 90 k-points, 360-point k-mesh for the density of states): 5.7 min on 16 vCPUs (Intel Xeon)."]}}